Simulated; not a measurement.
{"material": "amorphous SiO₂/largely crystalline HfO₂ with an oxide layer of Tb", "family": "dipole layers between amorphous silica and largely crystalline hafnia", "design": {"dopant": "Tb", "codopant": null, "share": 50}, "added_cations_1e14_per_cm2": {"Tb": 7.26}, "method": "Learned potentials made this structure. NEP89 quenched the two films, and PET-MAD relaxed them, and then, with every mass set to 25 u, melted the middle of the stack at 5000 K, held it at 3200 K for 4.5 ps, cooled it to 1400 K in 9 ps and then to 100 K, and relaxed it. r²SCAN in our DFT code at 500 eV (PAW, Γ point, dipole correction) then relaxed it for up to 12 steps, towards 0.12 eV/Å. Atoms tagged 0 stayed where the potentials put them, and those tagged 2 moved as one body. The undoped stacks' and crystalline oxides' values were calculated beforehand in our DFT code, with the same PAW files. A threshold shift is the vacuum step of a blank, which is the same stack with a layer of HfO₂, less this stack's. The learned potential is poor for open 4f shells, so it melted Y in place of Tb, and only the DFT relaxation tells the two apart. There Tb is trivalent, with its 4f electrons held in the core, so their levels are left out of the gap.", "check_against_measurements": "This method missed its check: for six elements, differences between mean shifts were 0.32 V off, where 0.25 was allowed and predicting no change gives 0.44. That supports a large change's direction, and not its size. The other quantities are unchecked. No measured shift was compared for Tb.", "limits": "There is no silicon channel, gate metal or fixed charge, and the layer was put at the interface by hand. The potentials have no explicit long-range electrostatics. PET-MAD's energies favour large dipoles more than r²SCAN's do, so it probably exaggerates differences between layers. The slab's free faces can set its gap. The melt's height is fixed by an assumed volume for each oxide, which the added thickness mostly repeats.", "note": "This is one small glass. Its step scatters from glass to glass by 0.6 to 1.2 V, depending on the layer, so only the mean of many is a prediction. A state's shares are as our DFT code divides it among the atoms, and another division would give other shares.", "caution": "Some of these results are doubtful; see the notes after them.", "zero_of_the_shifts": "The blank only adds HfO₂ to HfO₂, which should shift nothing, yet its vacuum step lies 0.26 ± 0.05 V from that of the stack with no layer, for an unknown cause. So the zero of these shifts is unsure by about that much, and those from the blank were mostly more negative than the measured ones.", "threshold_shift_of_all_cells_V": {"mean": -0.387, "standard_error": 0.08, "cells": 128, "mean_from_the_stack_with_no_layer": -0.123}, "r2SCAN": {"vacuum_step_hafnia_less_silica_eV": -1.133, "slab_gap_eV": 4.017, "highest_filled_state_shares": {"O": 0.93, "Si": 0.01, "Hf": 0.01, "Tb": 0.04}, "lowest_empty_state_shares": {"O": 0.41, "Si": 0.0, "Hf": 0.58, "Tb": 0.01}, "threshold_shift_V": 0.106, "largest_force_left_eV_per_angstrom": 0.103, "dopants": {"Tb": {"effective_coordination_number": 5.1, "oxygen_bond_angstrom": 2.267, "share_of_its_oxygens_on_Si": 0.62, "share_of_its_oxygens_on_Hf": 0.38}}, "Si_O_Si_bridges": 40, "oxygens_on_one_Si": 16, "O_O_bonds": 0}, "structure_from_the_learned_potentials": {"cell_angstrom": [10.5, 10.5, 29.0], "elements": "O Si O Si O O O O O O Si O Si O O O O Si O Si O O O Si O O Si O O O O Si Si Si O O Si O Si O O O O O O O Si Si Si O Si O Si Si O Si O O O O Si O Si Si O O O O O O Si O O Hf O O O O O O O Hf O O Hf O O Hf Hf Hf Hf O O O O O Hf O O O O O Hf O Hf Hf Hf O Hf O Hf Hf O O O Hf O Hf Hf O O O O Hf O O O O O O Hf O O Hf O O Hf O O Hf Hf O O O Tb Tb Tb O O O O Tb Tb Tb O O O O O O Tb O Tb O", "tags": "10001100010110110101101110011001111100011100111000100111100001000000010011211212221112221112221121211221212112211211211221221222211222112112221111111111111111111111", "positions_angstrom": [[1.761, 2.884, 10.351], [8.499, 0.38, 6.332], [6.005, 5.307, 7.925], [9.253, 5.872, 6.867], [2.029, 5.411, 10.414], [6.853, 3.803, 9.934], [2.183, 1.842, 8.113], [8.112, 10.235, 7.776], [0.698, 2.908, 6.193], [6.494, 9.009, 9.401], [9.8, 2.844, 7.04], [7.461, 7.088, 13.914], [1.037, 1.77, 9.265], [5.594, 0.103, 7.306], [2.599, 7.214, 12.098], [8.113, 2.156, 11.563], [1.512, 9.627, 7.782], [6.303, 8.8, 11.026], [10.091, 1.973, 8.376], [7.064, 6.319, 12.555], [4.224, 4.024, 9.533], [7.318, 10.379, 5.32], [6.786, 1.041, 9.6], [3.178, 8.543, 11.326], [6.678, 10.204, 11.846], [7.854, 5.862, 6.035], [1.434, 7.113, 6.018], [8.885, 10.145, 10.722], [5.013, 5.903, 15.992], [1.994, 0.681, 5.753], [9.397, 4.352, 7.406], [2.773, 10.125, 16.732], [0.909, 5.024, 14.55], [2.921, 4.064, 10.506], [1.048, 5.347, 12.917], [2.741, 8.465, 9.76], [5.011, 2.874, 6.117], [5.503, 6.865, 5.817], [4.252, 7.87, 5.825], [7.374, 7.569, 11.335], [2.588, 0.723, 17.872], [0.931, 0.574, 10.288], [9.069, 6.907, 8.131], [4.816, 9.271, 5.109], [5.536, 5.963, 12.377], [2.781, 9.791, 12.237], [7.166, 3.529, 11.514], [2.5, 8.381, 8.173], [2.096, 2.129, 6.509], [8.59, 2.023, 6.31], [4.433, 3.04, 13.03], [5.71, 4.23, 5.536], [5.738, 3.947, 8.801], [1.305, 6.268, 11.614], [7.843, 4.894, 12.12], [7.718, 0.708, 10.922], [0.1, 7.161, 11.096], [1.685, 7.072, 7.638], [0.053, 6.23, 5.899], [9.991, 10.393, 6.026], [1.025, 9.971, 6.252], [3.422, 3.957, 12.069], [6.66, 10.376, 8.488], [6.28, 5.552, 6.324], [3.852, 8.416, 7.292], [5.303, 1.534, 5.235], [3.381, 3.003, 6.083], [5.571, 2.79, 7.662], [1.128, 8.597, 5.423], [3.71, 1.614, 13.152], [5.718, 0.02, 5.683], [2.946, 6.941, 5.332], [0.904, 3.416, 14.752], [6.349, 6.048, 19.228], [6.395, 9.215, 22.071], [9.918, 3.856, 17.67], [3.01, 5.077, 17.98], [6.392, 3.968, 22.072], [7.6, 7.629, 19.791], [8.145, 3.642, 23.883], [8.145, 8.894, 23.884], [4.643, 5.083, 22.366], [4.353, 7.964, 14.557], [9.98, 6.738, 17.9], [9.481, 7.01, 19.851], [9.893, 9.216, 22.068], [1.151, 1.2, 23.831], [8.143, 10.331, 22.358], [5.785, 3.986, 16.216], [2.952, 1.01, 19.761], [10.343, 8.72, 17.261], [9.897, 1.242, 21.877], [4.645, 1.2, 23.83], [2.891, 3.969, 22.073], [2.166, 5.844, 15.22], [8.501, 1.013, 15.562], [4.645, 10.33, 22.359], [4.716, 5.171, 20.263], [1.142, 3.64, 23.891], [9.339, 8.729, 15.612], [4.251, 2.606, 19.757], [6.394, 6.492, 21.881], [2.893, 7.746, 23.462], [8.444, 5.139, 20.094], [2.893, 2.493, 23.458], [8.932, 5.234, 16.636], [9.894, 2.496, 23.459], [2.2, 0.235, 15.338], [6.388, 2.432, 19.693], [1.139, 8.893, 23.885], [1.144, 5.081, 22.365], [10.106, 3.698, 19.594], [4.595, 10.27, 20.17], [2.896, 1.246, 21.87], [8.009, 10.214, 20.265], [2.926, 4.306, 19.691], [4.64, 3.64, 23.886], [6.789, 0.566, 16.432], [6.333, 9.32, 19.291], [9.897, 3.965, 22.072], [8.137, 1.203, 23.828], [0.972, 5.202, 20.212], [1.15, 6.453, 23.834], [1.142, 10.332, 22.357], [7.047, 9.252, 17.433], [2.898, 6.496, 21.878], [2.892, 9.221, 22.076], [9.893, 6.492, 21.881], [8.146, 6.452, 23.836], [8.654, 2.278, 19.702], [9.796, 0.396, 19.619], [6.392, 1.243, 21.872], [4.645, 8.89, 23.884], [6.395, 7.744, 23.463], [6.39, 0.93, 18.524], [1.185, 0.072, 20.288], [9.894, 7.748, 23.46], [4.311, 9.684, 16.535], [5.221, 7.589, 18.684], [6.392, 2.495, 23.456], [8.146, 5.082, 22.363], [4.644, 6.45, 23.84], [1.878, 8.729, 17.09], [6.289, 3.938, 18.382], [8.656, 9.911, 14.004], [6.378, 7.747, 15.785], [3.926, 6.023, 13.756], [10.452, 0.636, 13.644], [6.466, 9.896, 14.79], [10.193, 0.283, 17.645], [10.054, 5.696, 15.117], [1.566, 1.113, 12.294], [4.234, 10.1, 14.233], [3.268, 6.846, 16.88], [7.599, 4.108, 15.657], [5.521, 2.019, 16.08], [10.022, 8.838, 19.298], [7.306, 6.228, 17.377], [5.854, 2.964, 12.259], [4.798, 8.446, 11.373], [9.208, 8.122, 9.841], [4.623, 3.906, 14.376], [0.196, 1.569, 15.636], [1.446, 2.716, 19.63]]}, "structure_after_r2SCAN": {"cell_angstrom": [10.5, 10.5, 29.0], "elements": "O Si O Si O O O O O O Si O Si O O O O Si O Si O O O Si O O Si O O O O Si Si Si O O Si O Si O O O O O O O Si Si Si O Si O Si Si O Si O O O O Si O Si Si O O O O O O Si O O Hf O O O O O O O Hf O O Hf O O Hf Hf Hf Hf O O O O O Hf O O O O O Hf O Hf Hf Hf O Hf O Hf Hf O O O Hf O Hf Hf O O O O Hf O O O O O O Hf O O Hf O O Hf O O Hf Hf O O O Tb Tb Tb O O O O Tb Tb Tb O O O O O O Tb O Tb O", "tags": "10001100010110110101101110011001111100011100111000100111100001000000010011211212221112221112221121211221212112211211211221221222211222112112221111111111111111111111", "positions_angstrom": [[1.663, 3.035, 10.216], [8.499, 0.38, 6.332], [6.005, 5.307, 7.925], [9.253, 5.872, 6.867], [2.109, 5.529, 10.107], [6.927, 3.815, 9.844], [2.183, 1.842, 8.113], [8.112, 10.235, 7.776], [0.698, 2.908, 6.193], [6.452, 9.036, 9.432], [9.8, 2.844, 7.04], [7.104, 6.779, 13.916], [1.027, 1.813, 9.264], [5.594, 0.103, 7.306], [2.563, 7.184, 11.959], [8.144, 2.212, 11.522], [1.512, 9.627, 7.782], [6.26, 8.879, 11.066], [10.091, 1.973, 8.376], [6.93, 6.268, 12.413], [4.23, 3.998, 9.465], [7.318, 10.379, 5.32], [6.795, 1.075, 9.555], [3.111, 8.584, 11.309], [6.67, 10.31, 11.811], [7.854, 5.862, 6.035], [1.434, 7.113, 6.018], [8.877, 10.211, 10.746], [4.714, 5.8, 15.777], [1.994, 0.681, 5.753], [9.397, 4.352, 7.406], [2.394, 10.226, 16.296], [0.775, 4.877, 14.013], [2.876, 4.126, 10.339], [0.825, 5.258, 12.404], [2.835, 8.512, 9.726], [5.011, 2.874, 6.117], [5.503, 6.865, 5.817], [4.252, 7.87, 5.825], [7.361, 7.689, 11.429], [1.997, 0.841, 17.378], [0.922, 0.665, 10.333], [9.069, 6.907, 8.131], [4.816, 9.271, 5.109], [5.452, 5.965, 11.94], [2.569, 9.777, 12.189], [7.173, 3.549, 11.425], [2.5, 8.381, 8.173], [2.096, 2.129, 6.509], [8.59, 2.023, 6.31], [4.374, 3.028, 12.764], [5.71, 4.23, 5.536], [5.738, 3.947, 8.801], [1.303, 6.308, 11.295], [7.816, 4.911, 12.043], [7.723, 0.787, 10.872], [0.188, 7.318, 10.802], [1.685, 7.072, 7.638], [0.053, 6.23, 5.899], [9.991, 10.393, 6.026], [1.025, 9.971, 6.252], [3.353, 4.018, 11.903], [6.66, 10.376, 8.488], [6.28, 5.552, 6.324], [3.852, 8.416, 7.292], [5.303, 1.534, 5.235], [3.381, 3.003, 6.083], [5.571, 2.79, 7.662], [1.128, 8.597, 5.423], [3.683, 1.603, 12.864], [5.718, 0.02, 5.683], [2.946, 6.941, 5.332], [0.826, 3.252, 14.121], [5.938, 5.982, 18.817], [5.887, 9.205, 21.603], [9.581, 3.796, 17.14], [2.44, 5.132, 17.547], [5.885, 3.958, 21.604], [7.147, 7.588, 19.391], [7.638, 3.632, 23.415], [7.637, 8.883, 23.416], [4.135, 5.072, 21.898], [4.068, 7.916, 14.503], [9.66, 6.712, 17.436], [9.041, 6.95, 19.37], [9.386, 9.206, 21.599], [0.644, 1.19, 23.362], [7.636, 10.321, 21.889], [5.579, 3.943, 15.917], [2.457, 1.018, 19.291], [9.971, 8.717, 16.854], [9.389, 1.232, 21.408], [4.138, 1.19, 23.362], [2.383, 3.959, 21.605], [1.998, 5.714, 14.694], [8.173, 1.09, 15.256], [4.138, 10.32, 21.89], [4.21, 5.196, 19.791], [0.634, 3.63, 23.422], [8.935, 8.621, 15.248], [3.754, 2.608, 19.319], [5.886, 6.482, 21.413], [2.386, 7.736, 22.994], [7.954, 5.104, 19.648], [2.386, 2.483, 22.99], [8.677, 5.251, 16.108], [9.387, 2.486, 22.99], [1.996, 0.338, 14.849], [5.872, 2.367, 19.338], [0.632, 8.883, 23.416], [0.636, 5.07, 21.897], [9.628, 3.66, 19.099], [4.068, 10.26, 19.717], [2.389, 1.236, 21.402], [7.525, 10.199, 19.835], [2.422, 4.338, 19.225], [4.132, 3.63, 23.418], [6.501, 0.57, 16.131], [5.875, 9.283, 18.9], [9.389, 3.955, 21.603], [7.629, 1.193, 23.36], [0.437, 5.21, 19.751], [0.642, 6.442, 23.366], [0.635, 10.322, 21.889], [6.809, 9.276, 17.162], [2.391, 6.486, 21.41], [2.385, 9.21, 21.608], [9.386, 6.482, 21.412], [7.638, 6.442, 23.368], [8.202, 2.239, 19.203], [9.319, 0.351, 19.196], [5.884, 1.232, 21.404], [4.138, 8.88, 23.416], [5.887, 7.734, 22.994], [5.891, 0.891, 18.163], [0.718, 0.044, 19.825], [9.387, 7.738, 22.992], [3.949, 9.825, 16.301], [4.862, 7.557, 18.12], [5.884, 2.485, 22.988], [7.638, 5.072, 21.895], [4.136, 6.439, 23.372], [1.487, 8.82, 16.572], [5.874, 3.89, 18.057], [8.38, 9.986, 13.699], [6.086, 7.719, 15.664], [3.917, 5.985, 13.507], [10.17, 0.648, 13.554], [6.211, 9.838, 14.562], [9.754, 0.253, 17.248], [9.899, 5.468, 14.619], [1.413, 1.217, 12.42], [4.06, 10.1, 13.976], [2.927, 6.903, 16.434], [7.384, 3.997, 15.299], [5.232, 1.991, 15.744], [9.542, 8.794, 18.875], [7.031, 6.106, 17.047], [5.815, 2.949, 12.041], [4.749, 8.63, 11.518], [9.162, 8.238, 9.746], [4.557, 3.901, 14.093], [-0.164, 1.712, 15.443], [0.949, 2.721, 19.194]]}, "notes_on_the_results": {"known_limit": "Where our DFT code holds a lanthanide's 4f shell in the core, it uses pslibrary's PAW files with an added f projector. That projector was set by agreement with VASP, so a repeat in VASP isn't wholly independent. "}, "run_times": ["melt and quench of 2 cells with the learned potential PET-MAD, 64 runs (164 atoms): 2,140 to 5,360 s each on 4 vCPUs (AMD EPYC, Intel Xeon).", "r²SCAN relaxation in our DFT code, 128 runs (164 atoms): 125 to 1,209 s each on 16 vCPUs (AMD EPYC, Intel Xeon).", "HSE06 single point in our DFT code, 4 runs (164 atoms): 485 to 1,834 s each on 16 vCPUs (AMD EPYC, Intel Xeon)."]}